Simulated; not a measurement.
{"formula": "La5Ge3", "space_group": "P6_3/mcm", "property": "relaxed structure and ground state", "method": {"name": "r²SCAN0", "program": "dft", "in_general": "The crystal is relaxed with density functional theory in a plane-wave PAW code, using r²SCAN0, a hybrid of r²SCAN with a quarter of exact exchange, with spin. DFT starts from a learned potential's guess (PET-MAD or PET-OMat) where that lies near the starting structure, and from the starting structure too where the guess goes far. A few collinear magnetic orders are tried wherever a moment survives, and the relaxation keeps the starting symmetry unless such an order lowers it. All this is at 0 K, for perfectly ordered crystals, without zero-point energy, spin–orbit coupling, a Hubbard U or long-range dispersion forces. Here r²SCAN relaxes each crystal first and searches its magnetic orders. r²SCAN0 then relaxes it again on a coarser k-mesh, and its energy is corrected to the usual mesh by the change that r²SCAN shows between the two. In HSE06, where we tested it, that leaves an error of about 2 meV per atom in an insulator, and up to 20 in a metal. Where both functionals give a crystal no moments and a gap of over 0.15 eV, and r²SCAN shows that the coarser mesh displaces its structure, that is corrected in the same way."}, "notes": ["r²SCAN0 began from r²SCAN's result, and ran on a coarser k-mesh. Its energy is corrected to the usual mesh by the change that r²SCAN shows between the two, which in a metal leaves it uncertain by 5 to 20 meV per atom."], "values": {"volume_Å3_per_atom": 30.77, "density_g_per_cm3": 6.15, "formation_energy_eV_per_atom": -0.927, "band_gap_eV": 0.0, "magnetic_order": "ferromagnetic", "net_spin_moment_μB_per_formula_unit": 1.53, "largest_atomic_spin_moment_μB": 0.15}, "structure": {"cell": {"a": 9.037, "c": 6.96}, "sites": [["La", "4d", "1/3", "2/3", 0], ["La", "6g", 0.2495, 0, 0.25], ["Ge", "6g", 0.6091, 0, 0.25]], "relaxed_in": "r²SCAN0", "starting_structure": "a calculated one from the Materials Project", "before_relaxation": {"space_group": "P6_3/mcm", "cell": {"a": 9.016, "c": 6.963}, "sites": [["La", "4d", "1/3", "2/3", 0], ["La", "6g", 0.2494, 0, 0.25], ["Ge", "6g", 0.6082, 0, 0.25]]}}, "notes_on_the_results": {"notes": ["Relaxed La₅Ge₃: space group P6_3/mcm, 16 atoms in the primitive cell, 30.77 Å³ per atom, 6.15 g/cm³", "Neighbours: La1 has 6 Ge at 3.29 Å and 8 La (2 at 3.48 and 6 at 3.87 Å). La2 has 5 Ge (2 at 3.10, 1 at 3.25 and 2 at 3.71 Å) and 6 La (4 at 3.87 and 2 at 3.91 Å). Ge has 9 La (7 at 3.10 to 3.29 and 2 at 3.71 Å). The shortest Ge–Ge distance is 4.00 Å.", "Formation energy: −0.927 eV per atom, from double hcp La (space group P6_3/mmc) and Ge (space group Fd-3m).", "Magnetism: undecided, since a rougher run with opposed spins, which are slight within the atomic spheres, ended near or below parallel spins and wasn't followed up. The results here are for the lowest of the other states, which is ferromagnetic, with a net moment of 1.53 μB per formula unit (μ₀M = 0.072 T). That doubt is from r²SCAN's search. The moments within atomic spheres, whose radii are about 0.4 of each atom's shortest bond and so grow with it, are La1 0.15, La2 0.11, Ge −0.04 μB. This order is the lowest that a search in r²SCAN found from 13 collinear starts.", "r²SCAN had relaxed the crystal to 30.68 Å³ per atom.", "Band gap (r²SCAN0): none, so it is a metal."]}, "run_times": {"this_calculation": ["r²SCAN single point, 16 runs: from 13 s (16 atoms, 36 k-points) to 2.6 min (32 atoms, 40 k-points, spin-polarised, light settings) on 4 vCPUs, summing to 21 min.", "r²SCAN single point, 5 runs: from 15 s (16 atoms, 252 k-points) to 2.2 min (32 atoms, 48 k-points, spin-polarised, light settings) on 16 vCPUs, summing to 5.0 min.", "r²SCAN relaxation (16 atoms, 150 k-points, spin-polarised, 5 steps): 2.5 min on 16 vCPUs (AMD EPYC).", "r²SCAN relaxation (16 atoms, 96 k-points, 5 steps): 34 s on 4 vCPUs (AMD EPYC 9R45).", "r²SCAN0 single point, 2 runs (16 atoms, 36 k-points): 7.0 min and 7.9 min (spin-polarised) on 16 vCPUs.", "r²SCAN0 relaxation, 2 runs (16 atoms, 36 k-points, 4 steps): 10 min and 16 min (spin-polarised) on 16 vCPUs (AMD EPYC).", "Together these used 15 vCPU-hours."]}}